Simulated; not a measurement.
{"formula": "Na3AgCl6", "space_group": "P2_1/c", "property": "orbital make-up of the electronic states", "method": {"name": "r²SCAN+rVV10, with Löwdin's projections of the states", "program": "our DFT code", "known_error": "In our tests on 61 crystals, our DFT code and VASP agreed within 0.05 eV on a centre and 1 point on a share nine times in ten, but another choice of orbitals often changes a share by 10 to 60% of itself, and typically moves a centre by 0.1 eV, or by 0.3 for an early metal's d and 0.7 for a metal's p."}, "notes": ["Our DFT code projects the states on free atoms' orbitals, made orthogonal by Löwdin's method, and our own script averages over energy, so counts and shares are approximate.", "A shell's centre is the mean energy of the middle 80% of its filled states, over all its element's atoms, and its marks are the means around their 10% and 90% points. Its count includes its share of the bonds, so a formally empty shell has one too.", "Energies are from the valence-band top, and states are counted down to −12 eV, or −17 for Cl 3p. A shell may have gaps between its marks, so its centre is a mean and needn't be a level. Weight in a distant band can pull a mark far out, and the centre too.", "The shares of the highest filled and the lowest empty state are means over any states that are degenerate with them. Those within 0.3 eV can differ, since a flatter band nearby can outweigh that state.", "The rest of the states lies in shells that aren't named, such as most elements' outer s, or in no orbital, as between the atoms. Most metals' empty p shells aren't projected on, so their neighbours' counts and shares take in part of that weight."], "caution": "The crystal's structure or ground state is in some doubt; see the notes after the results.", "structure": {"cell": {"a": 6.423, "b": 6.836, "c": 11.623, "beta": 113.81}, "sites": [["Na", "2a", 0, 0, 0], ["Na", "4e", 0.2894, 0.105, 0.7674], ["Ag", "2d", 0.5, 0, 0.5], ["Cl", "4e", 0.1143, 0.0241, 0.2452], ["Cl", "4e", 0.2954, 0.6802, 0.0929], ["Cl", "4e", 0.3972, 0.2068, 0.0673]], "relaxed_in": "r²SCAN+rVV10", "starting_structure": "a calculated one from the Alexandria database"}, "values": {"filled_shells": {"Ag 4d": {"electrons_per_atom": 9.3, "centre_eV": -4.06, "lower_mark_eV": -5.4, "upper_mark_eV": -1.7}, "Cl 3p": {"electrons_per_atom": 5.6, "centre_eV": -1.62, "lower_mark_eV": -3.7, "upper_mark_eV": -0.4}}, "shares_within_0.3_eV_of_the_valence_band_top_percent": {"Cl 3p": 92, "Ag 4d": 6, "the rest": 1}, "shares_within_0.3_eV_of_the_conduction_band_bottom_percent": {"Cl 3p": 73, "Ag 4d": 25, "the rest": 2}, "shares_of_the_highest_filled_state_percent": {"Cl 3p": 95, "Ag 4d": 4, "the rest": 1}, "shares_of_the_lowest_empty_state_percent": {"Cl 3p": 72, "Ag 4d": 25, "the rest": 3}}, "ground_state": {"method": "r²SCAN+rVV10", "program": "our DFT code", "energy_above_hull_meV_per_atom": 62, "magnetic_order": "none"}, "notes_on_the_results": {"notes": ["The remaining notes are on the crystal's structure and ground state.", "At its size, the gap in r²SCAN+rVV10 is typically 20 to 40% too narrow, by our tests, and can be under half the real one."]}, "run_times": {"this_property": ["Our DFT code, r²SCAN+rVV10 single point with density of states (20 atoms, 75 k-points, 432-point k-mesh for the density of states): 54 s on 16 vCPUs (Intel Xeon)."]}}